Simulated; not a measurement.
{"formula": "La2CF", "space_group": "R-3m", "property": "plasma frequency and Fermi velocity", "method": {"name": "r²SCAN", "program": "The DFT code and BoltzTraP2 26.3.1", "known_error": "In our tests on 28 metals, its plasma frequencies missed the measured ones by 13% in the median and were mostly too high, most of all in the magnets Fe and FeSn, at 1.7 and 2.6 times the measured."}, "notes": ["BoltzTraP2 interpolated the bands from 290 irreducible k-points. The sums over the Fermi surface are at 300 K, without spin–orbit coupling. The plasma frequency is Drude's, unscreened. All electrons are taken to have one mean free path λ, which isn't calculated. Correlations that make electrons heavier are left out."], "values": {"plasma_frequency_eV": 4.2, "rms_fermi_velocity_1e5_m_per_s": 5.98, "resistivity_times_mean_free_path_1e-16_ohm_m2": 17.3, "lowest_plasma_frequency_eV": 3.8, "highest_plasma_frequency_eV": 4.39, "resistivity_times_mean_free_path_along_best_axis_1e-16_ohm_m2": 16.2, "resistivity_times_mean_free_path_along_worst_axis_1e-16_ohm_m2": 20.2}, "structure": {"cell": {"a": 3.806, "c": 18.754}, "sites": [["La", "6c", 0, 0, 0.2568], ["C", "3a", 0, 0, 0], ["F", "3b", 0, 0, 0.5]], "relaxed_in": "r²SCAN", "starting_structure": "a calculated one, made by putting other elements into a structure from the Materials Project or the Crystallography Open Database and relaxing it with the learned potential PET-OMat"}, "ground_state": {"method": "r²SCAN", "program": "dft", "energy_above_hull_meV_per_atom": 4, "magnetic_order": "none"}, "notes_on_the_results": {"notes": ["The plasma frequency is 4.39 eV in the ab plane and 3.80 along c, with a root mean square of 4.20. On their own k-mesh, these sums have 0.37 states per eV and atom at the Fermi level.", "The resistivity times λ is 16.2 × 10⁻¹⁶ Ω m² in the ab plane and 20.2 along c, with a harmonic mean of 17.3."]}, "run_times": {"this_property": ["r²SCAN single point with band energies, 3 runs (4 atoms, 500 k-points): from 8 s (bands at 98 k-points) to 11 s (bands at 320 k-points) on 4 vCPUs (AMD EPYC), summing to 28 s.", "BoltzTraP2, band interpolation and Boltzmann transport, 2 runs (4 atoms, 2 bands): 5 s (98 irreducible k-points) and 5 s (290 irreducible k-points) on 4 vCPUs (Intel Xeon).", "Together these used 2.5 vCPU-minutes."]}}